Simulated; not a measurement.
{"formula": "Pr2Co2Al", "space_group": "C2/c", "property": "plasma frequency and Fermi velocity", "method": {"name": "r²SCAN", "program": "Our DFT code and BoltzTraP2 26.3.1", "known_error": "In our tests on 28 metals, its plasma frequencies missed the measured ones by 13% in the median and were mostly too high, most of all in the magnets Fe and FeSn, at 1.7 and 2.6 times the measured."}, "notes": ["BoltzTraP2 interpolated the bands from 1020 irreducible k-points. The sums over the Fermi surface are at 300 K, without spin–orbit coupling. The plasma frequency is Drude's, unscreened. All electrons are taken to have one mean free path λ, which isn't calculated. Correlations that make electrons heavier are left out.", "These are the figures of the magnetic order that is given, and can change much with that order.", "The remaining notes are on the crystal's structure and ground state.", "A real form can lie above another if it is made at high pressure or temperature. DFT can also misrank two forms, as r²SCAN puts rutile above anatase, and hcp Co above bcc.", "Pr is calculated as trivalent, with its 4f electrons held in the core, so their moment and levels are left out. Its PAW file is pslibrary's, regenerated with an added f projector that was set by agreement with VASP.", "r²SCAN puts the magnetic metals Cr, Fe and Co too low in energy beside many of their compounds, so one that has been made can seem unstable, most of all where that element is among its competing phases.", "r²SCAN can give a metal moments that are too large, or that the real one lacks, and can choose the wrong order."], "values": {"plasma_frequency_eV": 1.73, "rms_fermi_velocity_1e5_m_per_s": 1.83, "resistivity_times_mean_free_path_1e-16_ohm_m2": 32.7, "lowest_plasma_frequency_eV": 1.45, "highest_plasma_frequency_eV": 2.16, "resistivity_times_mean_free_path_along_best_axis_1e-16_ohm_m2": 22.8, "resistivity_times_mean_free_path_along_worst_axis_1e-16_ohm_m2": 42.3}, "structure": {"cell": {"a": 9.459, "b": 5.789, "c": 7.761, "beta": 103}, "sites": [["Pr", "8f", 0.1469, 0.1398, 0.1472], ["Co", "8f", 0.1478, 0.355, 0.5059], ["Al", "4e", 0, 0.6162, 0.25]], "relaxed_in": "r²SCAN", "starting_structure": "a measured one from the Crystallography Open Database"}, "ground_state": {"method": "r²SCAN", "program": "our DFT code", "energy_above_hull_meV_per_atom": 105, "magnetic_order_without_4f_moments": "antiferromagnetic"}, "notes_on_the_results": {"notes": ["The plasma frequency is 2.16 eV at 4° from [10−1], 1.51 at 7° from [101] and 1.45 along b, with a root mean square of 1.73. On their own k-mesh, these sums have 0.71 states per eV and atom at the Fermi level.", "The resistivity times λ is 22.8 × 10⁻¹⁶ Ω m² at 5° from [10−1], 41.3 at 7° from [101] and 42.3 along b, with a harmonic mean of 32.7.", "The remaining notes are on the crystal's structure and ground state.", "Another structure of this formula, a measured one (COD 8104101) in space group Immm, lies 6 meV per atom below the crystal."]}, "run_times": {"this_property": ["Our DFT code, r²SCAN single point with band energies, 9 runs (20 atoms, 250 k-points, spin-polarised): from 49 s (bands at 55 k-points) to 2.3 min (bands at 320 k-points) on 16 vCPUs (AMD EPYC), summing to 14 min.", "BoltzTraP2, band interpolation and Boltzmann transport, 4 runs (20 atoms, 24 bands): from 4 s (55 irreducible k-points) to 10 s (1,020 irreducible k-points) on 4 vCPUs (AMD EPYC), summing to 27 s.", "Together these used 3.7 vCPU-hours."]}}